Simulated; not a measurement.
{"formula": "K3NaP2O6F2", "space_group": "P-3m1", "property": "band gap under pressure", "method": {"name": "r²SCAN, from cells of slightly less and more volume with the shape and atoms relaxed, at 0 K", "program": "dft", "known_error": "In our tests of r²SCAN on nine mostly stiff crystals without moments, the gap's dE/d ln V was on average 1.0 eV from the measured one and its dE/dP 7 meV per GPa, though a soft crystal's error per GPa can be many times that."}, "notes": ["The remaining notes are on the crystal's structure and ground state.", "The gap in r²SCAN is typically 20 to 30% too narrow, by our tests."], "values": {"gap_slope_with_pressure_meV_per_GPa": 115, "gap_slope_with_log_volume_eV": -4.33, "least_direct_gap_slope_with_log_volume_eV": -4.33, "hydrostatic_bulk_modulus_GPa": 37.8}, "structure": {"cell": {"a": 5.73, "c": 7.351}, "sites": [["K", "1a", 0, 0, 0], ["K", "2d", "1/3", "2/3", 0.3317], ["Na", "1b", 0, 0, 0.5], ["P", "2d", "1/3", "2/3", 0.7554], ["O", "6i", 0.1857, 0.8143, 0.7062], ["F", "2d", "1/3", "2/3", 0.9771]], "relaxed_in": "r²SCAN", "starting_structure": "a measured one from the Crystallography Open Database"}, "ground_state": {"method": "r²SCAN", "program": "dft", "energy_above_hull_meV_per_atom": 0, "band_gap_eV": 5.44, "magnetic_order": "none"}, "notes_on_the_results": {"notes": ["With 2% less and more volume (steps of 0.02 in ln V), and the shape and atoms relaxed, the pressure changes by +0.80 and −0.72 GPa, which is a bulk modulus of 37.8 GPa. Each 1% of volume changes a by 0.32% and c by 0.35%.", "The r²SCAN gap changes by +87 meV when squeezed and by −86 meV when stretched, so dE/d ln V is −4.33 eV and dE/dP is 114.6 meV per GPa.", "The gap stays direct, so the least direct gap has nearly the same slope."]}, "run_times": {"this_property": ["r²SCAN relaxation in a fixed cell, 5 runs (14 atoms, 240 k-points): from 8 s (1 step) to 16 s (5 steps) on 16 vCPUs (AMD EPYC), summing to 60 s.", "r²SCAN single point with band energies, 3 runs (14 atoms, bands at 35 k-points): from 9 s to 11 s (both of those: 48 k-points) on 4 vCPUs (AMD EPYC), summing to 31 s.", "Together these used 18 vCPU-minutes."]}}